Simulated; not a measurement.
{"formula": "BiAl2Te4", "space_group": "P4/nnc", "property": "shifts of the vibrations at Γ with pressure", "method": {"name": "harmonic modes at Γ, from force constants by displacements in r²SCAN+rVV10, in cells with 2% less and more volume, with the shape and atoms relaxed", "program": "The DFT code, with our own scripts for the modes and their slopes", "known_error": "In our tests on 14 insulators without moments, half of 62 measured slopes, all under 10 cm⁻¹ per GPa, were met within 0.4, and nine in ten within 1.1."}, "notes": ["A Grüneisen parameter is −d ln ν/d ln V, and a slope is that times the frequency over the bulk modulus, both at zero pressure and 0 K.", "Under 50 cm⁻¹ neither a Grüneisen parameter nor a slope counts as a value, since a small error in the forces can change them much.", "In our tests, two codes' Grüneisen parameters differed by up to 0.15 for lines above 170 cm⁻¹, and mostly by up to 0.4 for those from 90 to 150, and none under 90 was compared. For a line near 90 cm⁻¹ that pressure softens fast, they were −5.9 and −4.4.", "Polar modes are taken at their transverse frequencies.", "The vibrations are calculated without spin–orbit coupling, which can shift them with such heavy atoms.", "The remaining notes are on the crystal's structure and ground state.", "Without spin–orbit coupling, the gap in r²SCAN+rVV10 of a compound of Pb, Bi or Po can be far wider than the real one, as it is in PbTe and Bi₂Te₃.", "With spin–orbit coupling a gap in r²SCAN+rVV10 is usually too narrow, so it needn't be nearer the real one than the gap without."], "caution": "The crystal's structure or ground state is in some doubt; see the notes after the results.", "structure": {"origin_choice": 2, "cell": {"a": 8.326, "c": 13.479}, "sites": [["Bi", "4e", 0.25, 0.25, 0.1327], ["Al", "4c", 0.25, 0.75, 0.75], ["Al", "4d", 0.25, 0.75, 0], ["Te", "16k", 0.0706, 0.5853, 0.1254]], "relaxed_in": "r²SCAN+rVV10", "starting_structure": "a guess, made by putting other elements into another crystal's structure, and relaxing or resizing it with learned potentials"}, "values": {"highest_mode_slope_cm-1_per_GPa": 5.8, "highest_mode_gruneisen_parameter": 0.33, "least_gruneisen_parameter_of_modes_from_50_cm-1": -0.1, "modes": [{"frequency_cm-1": 28, "symmetry": "Eg", "allowed_in": "Raman", "gruneisen_parameter": null, "slope_cm-1_per_GPa": null, "kinetic_energy_and_motion": "Te 50%, Bi 48%"}, {"frequency_cm-1": 38, "symmetry": "A2g", "allowed_in": "neither Raman nor infrared", "gruneisen_parameter": null, "slope_cm-1_per_GPa": null, "kinetic_energy_and_motion": "Bi 98%"}, {"frequency_cm-1": 38, "symmetry": "Eu", "allowed_in": "infrared", "gruneisen_parameter": null, "slope_cm-1_per_GPa": null, "kinetic_energy_and_motion": "Te 65%, Bi 32%"}, {"frequency_cm-1": 47, "symmetry": "Eg", "allowed_in": "Raman", "gruneisen_parameter": null, "slope_cm-1_per_GPa": null, "kinetic_energy_and_motion": "Bi 50%, Te 50%"}, {"frequency_cm-1": 47, "symmetry": "Eu", "allowed_in": "infrared", "gruneisen_parameter": null, "slope_cm-1_per_GPa": null, "kinetic_energy_and_motion": "Te 63%, Bi 25%"}, {"frequency_cm-1": 48, "symmetry": "A2u", "allowed_in": "infrared", "gruneisen_parameter": null, "slope_cm-1_per_GPa": null, "kinetic_energy_and_motion": "Bi 73%, Te 24%"}, {"frequency_cm-1": 54, "symmetry": "Eg", "allowed_in": "Raman", "gruneisen_parameter": 1.7, "slope_cm-1_per_GPa": 4.3, "kinetic_energy_and_motion": "Te 68%, Bi 18%"}, {"frequency_cm-1": 57, "symmetry": "Eg", "allowed_in": "Raman", "gruneisen_parameter": 1.0, "slope_cm-1_per_GPa": 2.8, "kinetic_energy_and_motion": "Te 83%"}, {"frequency_cm-1": 63, "symmetry": "Eu", "allowed_in": "infrared", "gruneisen_parameter": 0.5, "slope_cm-1_per_GPa": 1.4, "kinetic_energy_and_motion": "Te 70%, Bi 22%"}, {"frequency_cm-1": 64, "symmetry": "B2g", "allowed_in": "Raman", "gruneisen_parameter": 2.0, "slope_cm-1_per_GPa": 6.0, "kinetic_energy_and_motion": "Te 90%"}, {"frequency_cm-1": 69, "symmetry": "B2u", "allowed_in": "neither Raman nor infrared", "gruneisen_parameter": 0.2, "slope_cm-1_per_GPa": 0.8, "kinetic_energy_and_motion": "Te 92%"}, {"frequency_cm-1": 71, "symmetry": "Eu", "allowed_in": "infrared", "gruneisen_parameter": 0.8, "slope_cm-1_per_GPa": 2.5, "kinetic_energy_and_motion": "Te 69%, Bi 21%"}, {"frequency_cm-1": 72, "symmetry": "B1g", "allowed_in": "Raman", "gruneisen_parameter": 0.2, "slope_cm-1_per_GPa": 0.9, "kinetic_energy_and_motion": "Te 91%"}, {"frequency_cm-1": 74, "symmetry": "Eu", "allowed_in": "infrared", "gruneisen_parameter": 0.5, "slope_cm-1_per_GPa": 1.8, "kinetic_energy_and_motion": "Te 65%, Bi 27%"}, {"frequency_cm-1": 76, "symmetry": "Eg", "allowed_in": "Raman", "gruneisen_parameter": 1.1, "slope_cm-1_per_GPa": 3.9, "kinetic_energy_and_motion": "Te 75%"}, {"frequency_cm-1": 84, "symmetry": "A2g", "allowed_in": "neither Raman nor infrared", "gruneisen_parameter": 1.0, "slope_cm-1_per_GPa": 4.1, "kinetic_energy_and_motion": "Te 94%"}, {"frequency_cm-1": 84, "symmetry": "Eg", "allowed_in": "Raman", "gruneisen_parameter": 0.7, "slope_cm-1_per_GPa": 2.8, "kinetic_energy_and_motion": "Te 80%"}, {"frequency_cm-1": 86, "symmetry": "A1u", "allowed_in": "neither Raman nor infrared", "gruneisen_parameter": 0.9, "slope_cm-1_per_GPa": 3.8, "kinetic_energy_and_motion": "Te 91%"}, {"frequency_cm-1": 88, "symmetry": "B2u", "allowed_in": "neither Raman nor infrared", "gruneisen_parameter": 0.8, "slope_cm-1_per_GPa": 3.2, "kinetic_energy_and_motion": "Te 99%"}, {"frequency_cm-1": 89, "symmetry": "B2g", "allowed_in": "Raman", "gruneisen_parameter": 0.7, "slope_cm-1_per_GPa": 3.0, "kinetic_energy_and_motion": "Te 98%"}, {"frequency_cm-1": 91, "symmetry": "B1u", "allowed_in": "neither Raman nor infrared", "gruneisen_parameter": 0.8, "slope_cm-1_per_GPa": 3.4, "kinetic_energy_and_motion": "Te 100%"}, {"frequency_cm-1": 92, "symmetry": "A2g", "allowed_in": "neither Raman nor infrared", "gruneisen_parameter": 0.9, "slope_cm-1_per_GPa": 4.1, "kinetic_energy_and_motion": "Te 97%"}, {"frequency_cm-1": 93, "symmetry": "A2u", "allowed_in": "infrared", "gruneisen_parameter": 1.1, "slope_cm-1_per_GPa": 4.8, "kinetic_energy_and_motion": "Te 99%"}, {"frequency_cm-1": 94, "symmetry": "Eu", "allowed_in": "infrared", "gruneisen_parameter": 1.0, "slope_cm-1_per_GPa": 4.4, "kinetic_energy_and_motion": "Te 79%, Bi 19%"}, {"frequency_cm-1": 94, "symmetry": "A1g", "allowed_in": "Raman", "gruneisen_parameter": 1.1, "slope_cm-1_per_GPa": 4.9, "kinetic_energy_and_motion": "Te 99%"}, {"frequency_cm-1": 95, "symmetry": "Eg", "allowed_in": "Raman", "gruneisen_parameter": 0.6, "slope_cm-1_per_GPa": 2.8, "kinetic_energy_and_motion": "Te 70%, Bi 28%"}, {"frequency_cm-1": 97, "symmetry": "B1g", "allowed_in": "Raman", "gruneisen_parameter": 0.6, "slope_cm-1_per_GPa": 2.8, "kinetic_energy_and_motion": "Te 100%"}, {"frequency_cm-1": 101, "symmetry": "Eu", "allowed_in": "infrared", "gruneisen_parameter": 0.7, "slope_cm-1_per_GPa": 3.5, "kinetic_energy_and_motion": "Te 72%, Bi 26%"}, {"frequency_cm-1": 102, "symmetry": "A1u", "allowed_in": "neither Raman nor infrared", "gruneisen_parameter": 0.9, "slope_cm-1_per_GPa": 4.4, "kinetic_energy_and_motion": "Te 98%"}, {"frequency_cm-1": 102, "symmetry": "Eg", "allowed_in": "Raman", "gruneisen_parameter": 0.8, "slope_cm-1_per_GPa": 3.9, "kinetic_energy_and_motion": "Te 72%, Bi 27%"}, {"frequency_cm-1": 107, "symmetry": "A1g", "allowed_in": "Raman", "gruneisen_parameter": -0.1, "slope_cm-1_per_GPa": -0.3, "kinetic_energy_and_motion": "Bi 97%"}, {"frequency_cm-1": 108, "symmetry": "A1u", "allowed_in": "neither Raman nor infrared", "gruneisen_parameter": -0.1, "slope_cm-1_per_GPa": -0.5, "kinetic_energy_and_motion": "Bi 95%"}, {"frequency_cm-1": 116, "symmetry": "A2u", "allowed_in": "infrared", "gruneisen_parameter": 0.0, "slope_cm-1_per_GPa": -0.1, "kinetic_energy_and_motion": "Te 95%"}, {"frequency_cm-1": 118, "symmetry": "B2g", "allowed_in": "Raman", "gruneisen_parameter": 0.2, "slope_cm-1_per_GPa": 1.3, "kinetic_energy_and_motion": "Te 93%"}, {"frequency_cm-1": 120, "symmetry": "B1u", "allowed_in": "neither Raman nor infrared", "gruneisen_parameter": 0.2, "slope_cm-1_per_GPa": 1.1, "kinetic_energy_and_motion": "Te 100%"}, {"frequency_cm-1": 130, "symmetry": "A1g", "allowed_in": "Raman", "gruneisen_parameter": 0.5, "slope_cm-1_per_GPa": 3.3, "kinetic_energy_and_motion": "Te 98%"}, {"frequency_cm-1": 138, "symmetry": "A2g", "allowed_in": "neither Raman nor infrared", "gruneisen_parameter": 0.2, "slope_cm-1_per_GPa": 1.2, "kinetic_energy_and_motion": "Te 99%"}, {"frequency_cm-1": 139, "symmetry": "A1u", "allowed_in": "neither Raman nor infrared", "gruneisen_parameter": 0.2, "slope_cm-1_per_GPa": 1.1, "kinetic_energy_and_motion": "Te 98%"}, {"frequency_cm-1": 143, "symmetry": "B2u", "allowed_in": "neither Raman nor infrared", "gruneisen_parameter": 0.4, "slope_cm-1_per_GPa": 2.9, "kinetic_energy_and_motion": "Te 99%"}, {"frequency_cm-1": 145, "symmetry": "B1g", "allowed_in": "Raman", "gruneisen_parameter": 0.4, "slope_cm-1_per_GPa": 2.9, "kinetic_energy_and_motion": "Te 99%"}, {"frequency_cm-1": 148, "symmetry": "A1g", "allowed_in": "Raman", "gruneisen_parameter": 0.3, "slope_cm-1_per_GPa": 2.2, "kinetic_energy_and_motion": "Te 100%"}, {"frequency_cm-1": 149, "symmetry": "B1u", "allowed_in": "neither Raman nor infrared", "gruneisen_parameter": 0.4, "slope_cm-1_per_GPa": 3.0, "kinetic_energy_and_motion": "Te 100%"}, {"frequency_cm-1": 259, "symmetry": "Eg", "allowed_in": "Raman", "gruneisen_parameter": 0.25, "slope_cm-1_per_GPa": 3.1, "kinetic_energy_and_motion": "Al 87%; stretches Al–Te"}, {"frequency_cm-1": 259, "symmetry": "Eu", "allowed_in": "infrared", "gruneisen_parameter": 0.24, "slope_cm-1_per_GPa": 2.9, "kinetic_energy_and_motion": "Al 89%; stretches Al–Te"}, {"frequency_cm-1": 269, "symmetry": "Eu", "allowed_in": "infrared", "gruneisen_parameter": 0.55, "slope_cm-1_per_GPa": 7.1, "kinetic_energy_and_motion": "Al 88%; stretches Al–Te"}, {"frequency_cm-1": 270, "symmetry": "Eg", "allowed_in": "Raman", "gruneisen_parameter": 0.57, "slope_cm-1_per_GPa": 7.3, "kinetic_energy_and_motion": "Al 88%; stretches Al–Te"}, {"frequency_cm-1": 293, "symmetry": "B2g", "allowed_in": "Raman", "gruneisen_parameter": 0.31, "slope_cm-1_per_GPa": 4.3, "kinetic_energy_and_motion": "Al 90%; stretches Al–Te"}, {"frequency_cm-1": 293, "symmetry": "A2u", "allowed_in": "infrared", "gruneisen_parameter": 0.32, "slope_cm-1_per_GPa": 4.5, "kinetic_energy_and_motion": "Al 90%; stretches Al–Te"}, {"frequency_cm-1": 301, "symmetry": "Eu", "allowed_in": "infrared", "gruneisen_parameter": 0.19, "slope_cm-1_per_GPa": 2.8, "kinetic_energy_and_motion": "Al 86%; stretches Al–Te"}, {"frequency_cm-1": 308, "symmetry": "Eg", "allowed_in": "Raman", "gruneisen_parameter": 0.23, "slope_cm-1_per_GPa": 3.4, "kinetic_energy_and_motion": "Al 86%; stretches Al–Te"}, {"frequency_cm-1": 310, "symmetry": "Eu", "allowed_in": "infrared", "gruneisen_parameter": 0.48, "slope_cm-1_per_GPa": 7.1, "kinetic_energy_and_motion": "Al 86%; stretches Al–Te"}, {"frequency_cm-1": 318, "symmetry": "Eg", "allowed_in": "Raman", "gruneisen_parameter": 0.48, "slope_cm-1_per_GPa": 7.2, "kinetic_energy_and_motion": "Al 86%; stretches Al–Te"}, {"frequency_cm-1": 328, "symmetry": "B1g", "allowed_in": "Raman", "gruneisen_parameter": 0.31, "slope_cm-1_per_GPa": 4.8, "kinetic_energy_and_motion": "Al 90%; stretches Al–Te"}, {"frequency_cm-1": 331, "symmetry": "B2u", "allowed_in": "neither Raman nor infrared", "gruneisen_parameter": 0.24, "slope_cm-1_per_GPa": 3.8, "kinetic_energy_and_motion": "Al 90%; stretches Al–Te"}, {"frequency_cm-1": 348, "symmetry": "A2g", "allowed_in": "neither Raman nor infrared", "gruneisen_parameter": 0.25, "slope_cm-1_per_GPa": 4.2, "kinetic_energy_and_motion": "Al 92%; stretches Al–Te"}, {"frequency_cm-1": 350, "symmetry": "A1u", "allowed_in": "neither Raman nor infrared", "gruneisen_parameter": 0.28, "slope_cm-1_per_GPa": 4.7, "kinetic_energy_and_motion": "Al 92%; stretches Al–Te"}, {"frequency_cm-1": 353, "symmetry": "B2g", "allowed_in": "Raman", "gruneisen_parameter": 0.25, "slope_cm-1_per_GPa": 4.2, "kinetic_energy_and_motion": "Al 91%; stretches Al–Te"}, {"frequency_cm-1": 371, "symmetry": "A2u", "allowed_in": "infrared", "gruneisen_parameter": 0.33, "slope_cm-1_per_GPa": 5.8, "kinetic_energy_and_motion": "Al 94%; stretches Al–Te"}], "bulk_modulus_GPa": 21, "percent_change_of_axes_for_1_percent_of_volume": {"a": 0.41, "c": 0.18}}, "ground_state": {"method": "r²SCAN+rVV10", "program": "dft", "energy_above_hull_meV_per_atom": 0, "magnetic_order": "none"}, "notes_on_the_results": {"notes": ["A separate calculation of its harmonic spectrum, by frozen waves, found no imaginary mode at its own wavevectors.", "The remaining notes are on the crystal's structure and ground state.", "The ground state's band edges weren't searched for again with spin–orbit coupling, so its gap with that may be too wide."]}, "run_times": {"this_property": ["r²SCAN+rVV10 relaxation in a fixed cell, 5 runs (28 atoms, 75 k-points): from 15 s (3 steps) to 91 s (4 steps) on 16 vCPUs, summing to 3.9 min.", "r²SCAN+rVV10 finite-difference Γ-point phonons with their ground state, 3 runs (28 atoms, 18 k-points): 3.2 to 4.3 min each on 16 vCPUs (Intel Xeon), summing to 12 min.", "Together these used 4.1 vCPU-hours."]}}